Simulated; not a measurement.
{"formula": "Hf2Se3S", "space_group": "Pmn2_1", "property": "band gap", "method": {"name": "HSE06, without phonons or spin–orbit coupling, but for the values that name the coupling", "program": "dft", "known_error": "In our tests on 150 semiconductors to which it gave 1 to 4 eV, HSE06 missed the measured gap by 0.3 eV on average, and was up to about 1 eV too narrow in ionic ones."}, "notes": ["HSE06's band edges were sought on its k-mesh, at points where the ground state's bands lie at or near their edges, and where its own levels pointed to a narrower gap. So a place that symmetry doesn't fix is usually taken from those bands, and is only rough.", "The change that spin–orbit coupling makes to the gap is from HSE06 made self-consistent with it.", "In our tests on 16 gaps under 4 eV, HSE06 with the coupling was 0.2 eV narrower than measured on average, and it can be 1 eV narrower in an ionic crystal.", "Coordinates of k are in the reciprocal axes of the conventional cell."], "structure": {"cell": {"a": 3.722, "b": 6.443, "c": 12.455}, "sites": [["Hf", "2a", 0, 0.0803, 0], ["Hf", "2a", 0, 0.4147, 0.499], ["Se", "2a", 0, 0.4162, 0.1248], ["Se", "2a", 0, 0.7489, 0.8717], ["Se", "2a", 0, 0.7501, 0.3727], ["S", "2a", 0, 0.0838, 0.6103]], "relaxed_in": "r²SCAN+rVV10", "starting_structure": "a calculated one from the Open Quantum Materials Database"}, "values": {"band_gap_eV": 1.28, "gap_type": "indirect", "valence_top_at": "Γ", "conduction_bottom_at": "near k = (0.49, 0.5, 0)", "least_direct_gap_eV": 1.34, "least_direct_gap_at": "Γ", "band_gap_with_spin_orbit_eV": 1.13, "least_direct_gap_with_spin_orbit_eV": 1.19}, "measured": ["Measured on Hf2Se3S (alloy, P-3m1): band gap 1.35 eV (300 K, optical absorption edge)."], "ground_state": {"method": "r²SCAN+rVV10", "program": "dft", "energy_above_hull_meV_per_atom": 6, "band_gap_eV": 0.9, "band_gap_with_spin_orbit_eV": 0.77, "magnetic_order": "none"}, "run_times": {"this_property": ["HSE06 single point with band energies, 2 runs (12 atoms, bands at 1 k-point): 20 s (18 k-points) and 55 s (64 k-points) on 16 vCPUs (AMD EPYC).", "HSE06+SOC single point with band energies (12 atoms, 18 k-points, bands at 1 k-point): 79 s on 32 vCPUs (AMD EPYC).", "Together these used 62 vCPU-minutes."]}}